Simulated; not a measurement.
{"formula": "Rb2Y2Se3S", "space_group": "P3m1", "property": "relaxed structure and formation energy", "method": {"name": "r²SCAN+rVV10", "program": "dft"}, "notes": ["A learned potential took the relaxation's first steps, and DFT finished it. No distortion of lower symmetry was looked for, except any that an order of spins or orbitals brings, so the crystal may be unstable against one.", "The hull is built from a list of measured and predicted phases of these elements, in the same method. Most of those were relaxed by a learned potential and then loosely by DFT, which in a few left the potential's cell as it was.", "In our tests the cohesive energies of 22 transition metals missed by 0.4 eV per atom on average, and a compound carries its elements' errors in proportion.", "A label such as Rb1 counts that element's sites, in the structure's order.", "Our list of phases has no other structure of this formula, so none was compared.", "The gap in r²SCAN+rVV10 is typically 20 to 30% too narrow, by our tests."], "structure": {"cell": {"a": 4.154, "c": 15.68}, "sites": [["Rb", "1a", 0, 0, 0], ["Rb", "1b", "1/3", "2/3", 0.4925], ["Y", "1c", "2/3", "1/3", 0.2385], ["Y", "1c", "2/3", "1/3", 0.7463], ["Se", "1a", 0, 0, 0.3399], ["Se", "1a", 0, 0, 0.6457], ["Se", "1b", "1/3", "2/3", 0.8473], ["S", "1b", "1/3", "2/3", 0.1477]], "relaxed_in": "r²SCAN+rVV10", "before_relaxation": {"source": "a calculated one from the Open Quantum Materials Database", "space_group": "P3m1", "cell": {"a": 4.197, "c": 15.86}, "sites": [["Rb", "1a", 0, 0, 0], ["Rb", "1b", "1/3", "2/3", 0.4911], ["Y", "1c", "2/3", "1/3", 0.2381], ["Y", "1c", "2/3", "1/3", 0.7449], ["Se", "1a", 0, 0, 0.3388], ["Se", "1a", 0, 0, 0.6448], ["Se", "1b", "1/3", "2/3", 0.8454], ["S", "1b", "1/3", "2/3", 0.1485]]}}, "values": {"formation_energy_eV_per_atom": -2.072, "energy_above_hull_meV_per_atom": 6, "cohesive_energy_eV_per_atom": 4.76, "band_gap_eV": 2.27, "gap_is_direct": false, "least_direct_gap_eV": 3.04, "density_g_per_cm3": 4.38, "volume_Å3_per_atom": 29.29, "magnetic_order": "none", "dimensions_of_bonding": 3, "is_polar": true, "nearest_neighbours_Å": {"Y–S": 2.79, "Y–Se": 2.87, "Rb–S": 3.33, "Rb–Se": 3.39}, "neighbours": {"Rb1": "3 S at 3.33 Å and 3 Se at 3.39 Å [RbS₃Se₃ trigonal prism]", "Rb2": "6 Se at 3.39 Å [RbSe₆ trigonal prism]", "Y1": "3 S at 2.79 Å and 3 Se at 2.88 Å [YS₃Se₃ octahedron, angles 86 to 96°]", "Y2": "6 Se at 2.87 Å [YSe₆ octahedron]", "Se1, Se2 and Se3": "3 Y at 2.87 to 2.88 Å and 3 Rb at 3.39 Å", "S": "3 Y at 2.79 Å and 3 Rb at 3.33 Å"}, "lowest_mixture_of_other_formulas": [{"formula": "RbYSe2", "space_group": "R-3m", "share_of_atoms": 0.75, "formation_energy_eV_per_atom": -2.043, "structure_is_by_analogy": true}, {"formula": "RbYS2", "space_group": "R-3m", "share_of_atoms": 0.25, "formation_energy_eV_per_atom": -2.182, "structure_is_from": "the Materials Project"}], "energy_above_that_mixture_meV_per_atom": 6}, "notes_on_the_results": {"notes": ["Through its 3 Se and 3 S, Y1 shares edges with 6 Y. Through its 6 Se, Y2 shares edges with 6 Y. That count leaves out Rb.", "The formation energy is relative to bcc Rb, hcp Y (ferromagnetic in r²SCAN+rVV10, unlike the real metal; the moments lower that metal by about 40 meV per Y atom), trigonal Se and orthorhombic S₈.", "No moments survive from a start with parallel spins.", "The band gap is indirect, from Γ to M. The least direct gap lies at M."], "on_the_method": {"known_error": "On compounds with a large volume per atom in our tests, it missed measured formation enthalpies by 0.06 eV per atom and volumes by 1.7% on average. Its competing phases and elements may have used any of our builds. Put on one zero, their energies agreed within 0.13 meV per atom in nine of ten, but about one magnetic run in fifty ended in another state."}}, "run_times": {"relaxation_and_ground_state": ["The learned potential PET-MAD, first guess at the structure, which DFT may not use (8 atoms): 10 s on 4 vCPUs (Intel Xeon).", "r²SCAN+rVV10 single point, 2 runs (8 atoms): 9 s (225 k-points) and 11 s (72 k-points, spin-polarised) on 4 vCPUs (AMD EPYC).", "r²SCAN+rVV10 relaxation (8 atoms, 72 k-points, 5 steps): 14 s on 4 vCPUs (AMD EPYC).", "r²SCAN+rVV10 single point with band energies, 2 runs (8 atoms, 72 k-points): 7 s (bands at 11 k-points) and 13 s (bands at 59 k-points) on 4 vCPUs (AMD EPYC).", "Together these used 4.3 vCPU-minutes."]}}